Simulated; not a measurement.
{"material": "amorphous SiO₂/largely crystalline HfO₂ with an oxide layer of 50% Ra and 50% Zr, at 10.9×10¹⁴ cations/cm²", "family": "thinner and thicker dipole layers between amorphous silica and largely crystalline hafnia", "design": {"dopant": "Ra", "codopant": "Zr", "share": 50, "cations": 12}, "added_cations_1e14_per_cm2": {"Ra": 5.44, "Zr": 5.44}, "method": "Learned potentials made this structure. NEP89 quenched the two films, and PET-MAD relaxed them, and then, with every mass set to 25 u, melted the middle of the stack at 5000 K, held it at 3200 K for 4.5 ps, cooled it to 1400 K in 9 ps and then to 100 K, and relaxed it. r²SCAN at 500 eV (PAW, Γ point, dipole correction) then relaxed it for up to 12 steps, towards 0.12 eV/Å. Atoms tagged 0 stayed where the potentials put them, and those tagged 2 moved as one body. The undoped stacks' and crystalline oxides' values were calculated beforehand in the DFT code, with the same PAW files. A threshold shift is the vacuum step of a blank, which is the same stack with a layer of HfO₂, less this stack's. The blank's layer has as many cations as this one. What HSE06 adds to the blank is taken from a blank with eight. No cell was tested for whether bonds still join the silica to the hafnia.", "check_against_measurements": "At this dose the method failed its check. With La, Al and Y, mean shifts from the blank were 0.37 V off, where predicting no shift gives 0.29, though the three came out in the measured order. From the stack with no layer, which wasn't the check's zero, they were 0.20 V off. The measured values were interpolated or scaled from other doses, and the other elements and quantities are unchecked at this one. No measured shift was compared for Ra. No measured shift was compared for Zr.", "limits": "There is no silicon channel, gate metal or fixed charge, and the layer was put at the interface by hand. The potentials have no explicit long-range electrostatics. PET-MAD's energies favour large dipoles more than r²SCAN's do, so it probably exaggerates differences between layers. The slab's free faces can set its gap. The melt's height is fixed by an assumed volume for each oxide, which the added thickness mostly repeats.", "note": "This is one small glass. Its step scatters from glass to glass by 0.6 to 1.2 V, depending on the layer, so only the mean of many is a prediction. A state's shares are as the DFT code divides it among the atoms, and another division would give other shares.", "zero_of_the_shifts": "The blank only adds HfO₂ to HfO₂, which should shift nothing, yet its vacuum step lies 0.41 ± 0.05 V from that of the stack with no layer, for an unknown cause. So the zero of these shifts is unsure by about that much, and those from the blank were mostly more negative than the measured ones.", "threshold_shift_of_all_cells_V": {"mean": -0.946, "standard_error": 0.072, "cells": 127, "mean_from_the_stack_with_no_layer": -0.534}, "r2SCAN": {"vacuum_step_hafnia_less_silica_eV": 0.941, "slab_gap_eV": 2.631, "highest_filled_state_shares": {"O": 0.96, "Si": 0.0, "Hf": 0.04, "Zr": 0.0, "Ra": 0.0}, "lowest_empty_state_shares": {"O": 0.58, "Si": 0.41, "Hf": 0.0, "Zr": 0.0, "Ra": 0.01}, "threshold_shift_V": -2.815, "largest_force_left_eV_per_angstrom": 0.187, "dopants": {"Ra": {"effective_coordination_number": 6.69, "oxygen_bond_angstrom": 2.875, "share_of_its_oxygens_on_Si": 0.28, "share_of_its_oxygens_on_Hf": 0.62}, "Zr": {"effective_coordination_number": 4.71, "oxygen_bond_angstrom": 2.046, "share_of_its_oxygens_on_Si": 0.17, "share_of_its_oxygens_on_Hf": 0.61}}, "Si_O_Si_bridges": 44, "oxygens_on_one_Si": 7, "O_O_bonds": 0}, "structure_from_the_learned_potentials": {"cell_angstrom": [10.5, 10.5, 31.0], "elements": "O O O O Si O O Si O Si O Si O O O O O Si Si O O Si Si Si O Si O O O Si O O O Si Si O O O Si O Si O O Si O Si O O Si O O O O O Si O O O O O O Si O Si Si O O O Si O O Si O O Hf O O O O O Hf O Hf Hf O O O Hf Hf O Hf Hf O O Hf Hf O O O O O O O O O Hf O O Hf Hf O O O O O O O Hf O O O Hf Hf Hf O Hf Hf O O O Hf O O O Hf O O O Hf O Hf O Hf O O O O O O Zr O O Zr Zr Ra Ra Ra O Ra O Zr Zr Ra O Zr O O Ra O O O O O O", "tags": "111010101100111010101010011111110101000001110000000000011001110011110001112212122212112122222111111122121221212212112121112111222212211221112122111111111111111111111111111111", "positions_angstrom": [[2.712, 5.552, 11.315], [7.606, 8.619, 13.78], [0.13, 8.896, 12.681], [5.884, 2.443, 5.467], [2.808, 1.561, 11.45], [0.564, 1.267, 5.382], [6.444, 0.491, 13.906], [8.22, 1.629, 8.268], [8.328, 7.101, 9.97], [4.112, 5.38, 10.461], [4.979, 0.571, 7.233], [3.121, 4.092, 7.65], [7.313, 10.172, 11.499], [0.686, 9.256, 9.933], [2.249, 8.224, 11.894], [8.508, 2.124, 5.228], [8.89, 0.61, 13.32], [9.2, 8.319, 5.845], [1.566, 8.252, 8.973], [8.0, 7.351, 5.239], [5.728, 0.914, 9.859], [5.835, 0.018, 8.486], [7.521, 10.11, 13.131], [1.862, 1.843, 8.745], [3.276, 1.653, 5.599], [4.429, 7.907, 8.961], [8.244, 1.768, 9.865], [3.475, 4.841, 9.047], [5.619, 4.713, 17.695], [1.132, 7.555, 12.916], [0.33, 4.482, 10.398], [1.182, 6.756, 9.491], [7.012, 6.582, 7.516], [1.195, 5.784, 10.788], [3.934, 6.487, 6.137], [3.088, 8.714, 9.321], [9.583, 1.3, 7.464], [5.411, 6.386, 5.443], [4.66, 1.943, 6.417], [0.157, 7.94, 5.195], [6.974, 6.236, 5.914], [1.724, 0.37, 11.813], [3.052, 1.626, 9.815], [0.434, 2.982, 11.011], [1.915, 0.639, 7.653], [9.534, 1.0, 5.861], [1.792, 3.168, 7.782], [2.84, 7.321, 5.278], [8.152, 7.243, 8.476], [7.395, 0.229, 8.079], [2.162, 9.77, 5.392], [4.149, 7.168, 7.579], [7.429, 4.682, 5.596], [3.195, 5.057, 6.362], [1.643, 8.293, 5.775], [4.092, 1.495, 12.316], [4.812, 6.847, 10.108], [9.048, 9.944, 5.594], [7.467, 2.858, 7.509], [0.396, 6.339, 12.119], [5.221, 4.67, 11.342], [8.52, 2.187, 12.961], [4.41, 3.12, 7.506], [1.981, 0.748, 6.008], [7.035, 1.139, 10.801], [0.53, 1.98, 9.725], [5.663, 8.942, 8.78], [1.852, 2.872, 11.808], [7.337, 3.072, 5.901], [9.196, 7.953, 7.448], [1.437, 8.235, 7.372], [1.186, 9.427, 11.479], [8.928, 4.414, 20.484], [0.425, 8.281, 22.203], [2.234, 0.61, 25.377], [0.482, 7.008, 25.801], [7.983, 3.128, 17.882], [2.238, 9.856, 23.792], [9.165, 7.356, 20.537], [5.735, 9.864, 23.789], [9.233, 0.611, 25.375], [5.735, 7.337, 23.99], [9.341, 9.34, 21.503], [5.734, 0.614, 25.373], [7.229, 6.02, 22.006], [10.033, 2.155, 19.508], [5.734, 2.087, 23.983], [8.458, 1.114, 18.644], [7.486, 8.45, 24.273], [7.485, 4.568, 25.746], [5.734, 5.863, 25.378], [0.486, 3.196, 24.275], [3.986, 4.567, 25.749], [0.431, 3.378, 22.115], [8.942, 7.858, 18.537], [2.117, 9.015, 18.402], [7.722, 8.423, 17.052], [4.092, 3.234, 22.192], [4.176, 8.369, 22.011], [3.745, 5.773, 21.742], [0.485, 4.566, 25.746], [9.235, 7.332, 23.98], [7.781, 1.198, 20.564], [7.488, 7.01, 25.8], [7.489, 8.765, 22.163], [7.485, 3.2, 24.272], [2.235, 7.329, 23.986], [5.704, 5.994, 20.012], [3.983, 8.448, 24.276], [9.116, 2.461, 21.454], [7.485, 9.818, 25.748], [0.483, 9.816, 25.743], [7.384, 3.228, 22.256], [2.235, 2.079, 23.985], [10.248, 0.656, 21.641], [2.41, 2.21, 20.464], [3.982, 7.009, 25.805], [5.607, 4.554, 21.695], [9.236, 2.082, 23.985], [8.425, 5.916, 18.106], [3.006, 4.51, 19.444], [2.325, 7.534, 21.403], [3.984, 3.2, 24.274], [4.148, 5.869, 18.504], [3.948, 10.013, 18.722], [1.083, 0.87, 20.098], [2.234, 5.86, 25.378], [5.734, 4.615, 23.791], [3.984, 1.759, 25.801], [3.986, 9.817, 25.75], [2.358, 4.144, 21.457], [7.484, 1.761, 25.798], [9.232, 9.86, 23.79], [9.229, 9.782, 19.417], [6.01, 7.581, 21.373], [9.236, 4.609, 23.788], [0.484, 1.757, 25.804], [1.026, 5.857, 21.302], [9.361, 5.791, 21.808], [2.95, 5.68, 16.818], [9.234, 5.862, 25.372], [4.979, 7.416, 17.178], [0.486, 8.445, 24.272], [2.237, 4.608, 23.793], [6.5, 0.635, 18.082], [5.819, 2.513, 15.919], [5.895, 3.356, 20.113], [2.606, 8.892, 16.43], [8.707, 0.792, 16.581], [5.607, 9.241, 18.049], [7.4, 5.892, 15.129], [9.96, 4.324, 16.021], [3.291, 7.222, 15.637], [8.147, 4.173, 15.986], [5.223, 0.768, 21.51], [7.469, 6.139, 12.18], [0.139, 9.898, 15.543], [4.883, 7.102, 14.46], [4.779, 3.389, 13.646], [1.256, 0.334, 18.142], [7.133, 4.596, 19.003], [6.544, 7.69, 15.47], [4.221, 2.325, 18.064], [2.914, 7.33, 19.426], [6.786, 0.849, 15.878], [5.694, 9.64, 16.01], [1.6, 7.256, 14.39], [0.477, 4.763, 18.277], [7.147, 2.238, 12.01], [0.304, 7.955, 17.892], [1.803, 9.446, 20.424], [8.114, 3.035, 14.248], [9.726, 2.795, 12.07], [6.489, 8.536, 19.713]]}, "structure_after_r2SCAN": {"cell_angstrom": [10.5, 10.5, 31.0], "elements": "O O O O Si O O Si O Si O Si O O O O O Si Si O O Si Si Si O Si O O O Si O O O Si Si O O O Si O Si O O Si O Si O O Si O O O O O Si O O O O O O Si O Si Si O O O Si O O Si O O Hf O O O O O Hf O Hf Hf O O O Hf Hf O Hf Hf O O Hf Hf O O O O O O O O O Hf O O Hf Hf O O O O O O O Hf O O O Hf Hf Hf O Hf Hf O O O Hf O O O Hf O O O Hf O Hf O Hf O O O O O O Zr O O Zr Zr Ra Ra Ra O Ra O Zr Zr Ra O Zr O O Ra O O O O O O", "tags": "111010101100111010101010011111110101000001110000000000011001110011110001112212122212112122222111111122121221212212112121112111222212211221112122111111111111111111111111111111", "positions_angstrom": [[2.715, 5.663, 11.314], [7.526, 9.06, 14.057], [0.001, 9.031, 12.593], [5.884, 2.443, 5.467], [2.81, 1.588, 11.424], [0.564, 1.267, 5.382], [6.342, 0.946, 14.046], [8.22, 1.629, 8.268], [8.213, 7.151, 9.988], [4.079, 5.422, 10.452], [4.979, 0.571, 7.233], [3.121, 4.092, 7.65], [7.212, 10.343, 11.689], [0.657, 9.384, 9.863], [2.162, 8.375, 11.883], [8.508, 2.124, 5.228], [8.772, 0.982, 13.441], [9.2, 8.319, 5.845], [1.541, 8.328, 8.981], [8.0, 7.351, 5.239], [5.742, 0.933, 9.836], [5.835, 0.018, 8.486], [7.404, 10.497, 13.333], [1.862, 1.843, 8.745], [3.276, 1.653, 5.599], [4.395, 7.945, 8.948], [8.256, 1.738, 9.858], [3.464, 4.86, 9.033], [5.31, 5.31, 17.886], [1.05, 7.747, 12.948], [0.391, 4.58, 10.378], [1.152, 6.862, 9.539], [7.012, 6.582, 7.516], [1.182, 5.897, 10.852], [3.934, 6.487, 6.137], [3.074, 8.788, 9.278], [9.583, 1.3, 7.464], [5.411, 6.386, 5.443], [4.66, 1.943, 6.417], [0.157, 7.94, 5.195], [6.974, 6.236, 5.914], [1.632, 0.492, 11.754], [3.063, 1.624, 9.78], [0.482, 3.079, 10.984], [1.915, 0.639, 7.653], [9.534, 1.0, 5.861], [1.792, 3.168, 7.782], [2.84, 7.321, 5.278], [8.152, 7.243, 8.476], [7.395, 0.229, 8.079], [2.162, 9.77, 5.392], [4.149, 7.168, 7.579], [7.429, 4.682, 5.596], [3.195, 5.057, 6.362], [1.643, 8.293, 5.775], [4.104, 1.42, 12.247], [4.755, 6.91, 10.111], [9.048, 9.944, 5.594], [7.467, 2.858, 7.509], [0.428, 6.439, 12.2], [5.202, 4.737, 11.308], [8.464, 2.53, 12.9], [4.41, 3.12, 7.506], [1.981, 0.748, 6.008], [7.008, 1.223, 10.822], [0.536, 2.057, 9.699], [5.648, 8.951, 8.76], [1.924, 2.953, 11.743], [7.337, 3.072, 5.901], [9.196, 7.953, 7.448], [1.437, 8.235, 7.372], [1.087, 9.553, 11.44], [8.748, 5.154, 20.616], [0.305, 9.006, 22.411], [2.086, 1.37, 25.557], [0.334, 7.769, 25.982], [7.836, 3.843, 17.994], [2.09, 10.617, 23.973], [9.018, 8.105, 20.756], [5.587, 10.624, 23.97], [9.085, 1.372, 25.555], [5.587, 8.097, 24.17], [9.236, 10.056, 21.706], [5.586, 1.374, 25.554], [7.059, 6.791, 22.187], [9.929, 2.886, 19.634], [5.586, 2.847, 24.164], [8.352, 1.875, 18.759], [7.337, 9.211, 24.453], [7.337, 5.329, 25.927], [5.586, 6.624, 25.558], [0.338, 3.957, 24.455], [3.838, 5.328, 25.93], [0.262, 4.119, 22.28], [8.626, 8.652, 18.78], [1.844, 9.683, 18.545], [7.653, 9.177, 17.065], [3.934, 3.997, 22.381], [4.059, 9.062, 22.13], [3.492, 6.464, 21.83], [0.336, 5.327, 25.927], [9.087, 8.092, 24.161], [7.604, 2.075, 20.598], [7.34, 7.771, 25.98], [7.334, 9.567, 22.311], [7.337, 3.961, 24.453], [2.086, 8.09, 24.167], [5.501, 6.721, 20.186], [3.835, 9.209, 24.457], [8.95, 3.221, 21.571], [7.337, 10.579, 25.928], [0.335, 10.576, 25.924], [7.236, 3.982, 22.427], [2.086, 2.84, 24.166], [10.049, 1.41, 21.794], [2.33, 2.807, 20.678], [3.834, 7.77, 25.985], [5.461, 5.293, 21.861], [9.088, 2.843, 24.166], [8.095, 6.75, 18.378], [2.689, 5.135, 19.574], [2.176, 8.224, 21.562], [3.836, 3.96, 24.455], [3.883, 6.497, 18.744], [3.744, 10.644, 18.861], [0.926, 1.564, 20.264], [2.086, 6.62, 25.559], [5.586, 5.375, 23.972], [3.836, 2.52, 25.981], [3.838, 10.578, 25.93], [2.179, 4.822, 21.593], [7.335, 2.521, 25.979], [9.084, 10.62, 23.97], [9.046, 10.557, 19.623], [5.926, 8.336, 21.504], [9.087, 5.369, 23.969], [0.336, 2.518, 25.985], [0.831, 6.573, 21.448], [9.24, 6.489, 21.948], [2.701, 6.398, 17.042], [9.086, 6.623, 25.553], [4.866, 7.976, 17.347], [0.337, 9.206, 24.452], [2.089, 5.369, 23.974], [6.355, 1.226, 18.197], [6.019, 3.071, 15.96], [5.69, 4.097, 20.294], [2.337, 9.442, 16.55], [8.607, 1.454, 16.691], [5.379, 9.877, 18.204], [7.164, 6.312, 15.266], [9.696, 4.814, 16.054], [3.142, 7.834, 15.788], [7.9, 4.492, 15.907], [5.146, 1.57, 21.668], [6.879, 6.83, 12.35], [-0.244, 10.074, 15.658], [4.776, 7.746, 14.597], [4.923, 3.356, 13.554], [1.141, 1.04, 18.316], [6.904, 5.268, 19.072], [6.39, 8.104, 15.77], [3.97, 2.94, 18.275], [2.725, 8.034, 19.569], [6.707, 1.262, 16.087], [5.429, 10.174, 16.179], [1.492, 7.649, 14.457], [0.174, 5.548, 18.319], [7.119, 2.431, 11.903], [0.017, 8.666, 18.094], [1.529, 10.101, 20.556], [8.025, 3.62, 13.973], [9.764, 2.888, 12.004], [6.487, 9.176, 19.758]]}, "run_times": ["melt and quench of 2 cells with the learned potential PET-MAD, 64 runs (174 atoms): 2,303 to 6,166 s each on 4 vCPUs (AMD EPYC, Intel Xeon).", "r²SCAN relaxation, 127 runs (174 atoms): 258 to 2,136 s each on 16 vCPUs (AMD EPYC, Intel Xeon).", "HSE06 single point, 4 runs (174 atoms): 678 to 1,135 s each on 16 vCPUs (AMD EPYC)."]}